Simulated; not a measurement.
{"formula": "La3Y", "space_group": "R-3m", "property": "Bader charges", "method": {"name": "r²SCAN, with Bader's analysis of the density", "program": "our DFT code", "known_error": "In our tests on over 100 crystals, our DFT code's and VASP's mean charges of an element differed by 0.01 e in the median, and by about 0.3 e at most, in perchlorates, where our DFT code's match a calculation with all the electrons."}, "notes": ["A Bader charge is not an oxidation state: in a salt it's usually smaller, and in an alloy it also counts how the atoms share the space.", "Our own script averages the atoms' charges, and gives any maximum of the density on a bond between two like atoms of a non-metal or metalloid to those atoms.", "The remaining notes are on the crystal's structure and ground state.", "r²SCAN can give a metal moments that are too large, or that the real one lacks, and can choose the wrong order."], "caution": "Some of these results are doubtful; see the notes after them.", "structure": {"cell": {"a": 3.766, "c": 36.443}, "sites": [["La", "3a", 0, 0, 0], ["La", "6c", 0, 0, 0.2489], ["Y", "3b", 0, 0, 0.5]], "relaxed_in": "r²SCAN", "starting_structure": "a calculated one from the Alexandria database"}, "values": {"mean_charges_e": null}, "ground_state": {"method": "r²SCAN", "program": "our DFT code", "energy_above_hull_meV_per_atom": 4, "magnetic_order": "antiferromagnetic"}, "notes_on_the_results": {"notes": ["A run for this analysis departs from the ground state's: the energy differs by over 25 meV per atom and a moment differs by 0.54 μB. So one of the two isn't converged, or they are in different states. For that reason its figures, which follow, don't count as the crystal's values.", "Bader charges, in e, as each element's mean: La +0.00 and Y +0.01.", "The atoms' regions have mean volumes, in Å³, of: La 37.9 and Y 35.5."]}, "run_times": {"this_property": ["Our DFT code, r²SCAN single point with Bader charges, 2 runs (8 atoms, 338 k-points, spin-polarised): 42 to 61 s each on 16 vCPUs (Intel Xeon)."]}}